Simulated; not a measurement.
{"formula": "CuGaO2", "space_group": "R-3m", "property": "point defect", "of": {"defect": "Mg on Ga's site"}, "method": {"name": "r²SCAN supercell at one k-point, searched from several starting structures in PBEsol, relaxed in VASP, given its energies by single points in our DFT code, corrected for its size, and set against HSE06's band edges", "program": "VASP 6.6.1 for the supercells' structures, with our DFT code for their energies, our DFT code for the band edges and the permittivity, and pydefect 0.10.1 for the correction", "known_error": "Twenty-four acceptors' levels were 0.26 eV from measured ones on average, and mostly too deep; formation energies were 0.5 eV off for Schottky and Frenkel pairs, nearly all in halides, and a like calculation of neutral oxygen vacancies was 0.8 eV off. All those tests but the oxygen vacancies' had VASP's energies for the supercells, and not our DFT code's. The cells weren't relaxed again in our DFT code, which would usually change the energies only slightly."}, "notes": ["Charges from +1 to −1 were calculated, in a supercell of 80 atoms whose images lie 10.3 Å apart. There, at one mean-value k-point, away from Γ, VASP relaxed six defect structures with PBEsol, and then, with r²SCAN, the best at each charge that the defect held. A relaxation stops, often at its first step in the second functional, once it is predicted to gain under 4 meV more in the first or 8 meV in the second, and that gain is counted. One that runs out of steps may have up to 50 meV left. The size correction (after Kumagai and Oba) uses a static permittivity of 6.9 to 11.3 by axis.", "The remaining notes are on the crystal's structure and ground state.", "r²SCAN puts Cu's and Ag's filled d levels too high, so such a compound's gap is typically 0.8 to 1.5 eV too narrow, and can close."], "caution": "Some of these results are doubtful; see the notes after them.", "values": {"host_band_gap_eV": 2.45, "stable_charges": [0, -1], "further_charges_may_be_stable": true, "transition_levels": [{"charges": "0/-1", "above_valence_band_eV": null, "below_conduction_band_eV": null}], "formation_energy_with_fermi_level_at_valence_band_top_eV": {"0": null, "-1": 1.2}, "formation_energy_with_fermi_level_in_mid_gap_eV": -0.03, "growth_for_these_energies": {"favours_the_defect": "most", "chemical_potentials_from_elements_at_0_K_eV": {"Mg": -4.67, "Ga": -2.95}, "in_equilibrium_with": ["elemental Cu", "solid CuO from the Materials Project", "solid MgGa₂O₄ from OQMD"]}}, "structure": {"cell": {"a": 2.966, "c": 17.149}, "sites": [["Cu", "3a", 0, 0, 0], ["Ga", "3b", 0, 0, 0.5], ["O", "6c", 0, 0, 0.1079]], "relaxed_in": "r²SCAN", "starting_structure": "a calculated one from the Materials Project"}, "ground_state": {"method": "r²SCAN", "program": "our DFT code", "energy_above_hull_meV_per_atom": 0, "magnetic_order": "none"}, "notes_on_the_results": {"notes": ["Aligned by the mean electrostatic potential, HSE06's valence-band top lies 0.83 eV below r²SCAN's, and its conduction-band bottom 0.31 eV above r²SCAN's, whose gap is 1.31 eV with the supercell's settings. Unless it is said below, a deep level stays put while those edges move, so its depth changes by that edge's shift.", "The formation energies and levels are from single points in our DFT code with r²SCAN, at the same k-point, on the structures that VASP relaxed: the perfect cell's and the defect's at a charge of −1. The elements' energies are our DFT code's too, as the chemical potentials are. The structures, the spins, the orbitals that decide which states count and the band masses are VASP's. So are r²SCAN's own gap and band edges above.", "The level (0/−1) isn't settled: at a charge of 0, no state was found that holds its hole, but with a calculated band mass of 2.9 free-electron masses that would be bound too tightly for a hydrogen-like model. It isn't known whether the defect can turn positive.", "At a charge of −1, it has 6 O at 2.05 Å, where Ga had 6 O at 1.99 Å.", "These further numbers aren't settled. With a calculated band mass of 2.9 free-electron masses, a hydrogen-like model would bind the hole at a charge of 0 by roughly 0.43 eV, though it doesn't hold for so tight an orbit.", "These numbers aren't settled, and are only for information. With the Fermi level at the valence-band top, the formation energy came out at 0.95 eV or less at a charge of 0. A bound isn't a run's energy, but that of the next charge with a weakly bound carrier added.", "O₂ is taken as no richer than at 1000 K and 1 bar, and all else is at 0 K. With the Fermi level less than 1.25 eV below the conduction-band bottom its energy is below zero, so it would form until it had pushed the Fermi level back.", "Only the nearest neighbours are listed, so longer bonds may be left out. HSE06 often makes so wide a gap too narrow, by a few tenths of an eV or, in the widest, by over 2 eV, so levels may lie further from one edge or both than is given, and one just inside the true gap may be missed. The edges' error also passes into the formation energies of charged states, and of those with a shallow or localised carrier."]}, "run_times": {"this_property": ["Our DFT code, r²SCAN single point, 3 runs: from 2 s (4 atoms, 256 k-points) to 30 s (80 atoms, 1 k-point, charged cell) on 4 vCPUs, summing to 43 s.", "Our DFT code, HSE06 single point with band energies (4 atoms, 432 k-points, bands at 2 k-points): 19 s on 16 vCPUs (AMD EPYC).", "Our DFT code, r²SCAN single point with band energies (4 atoms, 400 k-points, bands at 4 k-points): 3 s on 4 vCPUs (AMD EPYC).", "Our DFT code, r²SCAN DFPT Γ-point phonons, permittivity and Born charges with their ground state (4 atoms, 432 k-points, further k-points of its own for the field's response): 21 s on 4 vCPUs (AMD EPYC).", "pydefect, finite-size charge corrections, 5 runs: 2 to 4 s each on 4 vCPUs (AMD EPYC), summing to 15 s.", "Its runs, timed or not, include those on the perfect crystal, and any on an element, but not those behind its hull of competing phases."]}}